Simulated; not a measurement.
{"formula": "LiBaScCl6", "space_group": "P-31c", "property": "orbital make-up of the electronic states", "method": {"name": "r²SCAN+rVV10, with Löwdin's projections of the states", "program": "our DFT code", "known_error": "In our tests on 61 crystals, our DFT code and VASP agreed within 0.05 eV on a centre and 1 point on a share nine times in ten, but another choice of orbitals often changes a share by 10 to 60% of itself, and typically moves a centre by 0.1 eV, or by 0.3 for an early metal's d and 0.7 for a metal's p."}, "notes": ["Our DFT code projects the states on free atoms' orbitals, made orthogonal by Löwdin's method, and our own script averages over energy, so counts and shares are approximate.", "A shell's centre is the mean energy of the middle 80% of its filled states, over all its element's atoms, and its marks are the means around their 10% and 90% points. Its count includes its share of the bonds, so a formally empty shell has one too.", "Energies are from the valence-band top, and states are counted down to −17 eV. A shell may have gaps between its marks, so its centre is a mean and needn't be a level. Weight in a distant band can pull a mark far out, and the centre too.", "The shares of the highest filled and the lowest empty state are means over any states that are degenerate with them. Those within 0.3 eV can differ, since a flatter band nearby can outweigh that state.", "The rest of the states lies in shells that aren't named, such as most elements' outer s, or in no orbital, as between the atoms. Most metals' empty p shells aren't projected on, so their neighbours' counts and shares take in part of that weight.", "The empty d shell of Ba is projected on for the shares, and not for the counts.", "The d shells of Ba and Sc are wide enough to take in part of the neighbours' states, so their weight in the filled states can be too high.", "These states are calculated without spin–orbit coupling, which would split Ba 5p.", "The remaining notes are on the crystal's structure and ground state.", "The gap of a halide in r²SCAN+rVV10 is typically 25 to 35% too narrow, by our tests."], "values": {"filled_shells": {"Ba 5p": {"electrons_per_atom": 6.0, "centre_eV": -10.4, "lower_mark_eV": -10.8, "upper_mark_eV": -10.3}, "Sc 3d": {"electrons_per_atom": 1.5, "centre_eV": null, "lower_mark_eV": null, "upper_mark_eV": -1.0}, "Cl 3p": {"electrons_per_atom": 5.6, "centre_eV": -1.1, "lower_mark_eV": -2.2, "upper_mark_eV": -0.1}}, "shares_within_0.3_eV_of_the_valence_band_top_percent": {"Cl 3p": 98, "Ba 5d": 1, "the rest": 1}, "shares_within_0.3_eV_of_the_conduction_band_bottom_percent": {"Sc 3d": 87, "Cl 3p": 8, "Ba 5d": 2, "the rest": 3}, "shares_of_the_highest_filled_state_percent": {"Cl 3p": 99, "the rest": 1}, "shares_of_the_lowest_empty_state_percent": {"Sc 3d": 86, "Cl 3p": 7, "Ba 5d": 2, "the rest": 5}}, "structure": {"cell": {"a": 6.558, "c": 13.091}, "sites": [["Li", "2c", "1/3", "2/3", 0.25], ["Ba", "2b", 0, 0, 0], ["Sc", "2d", "2/3", "1/3", 0.25], ["Cl", "12i", 0.0062, 0.3768, 0.6402]], "relaxed_in": "r²SCAN+rVV10", "starting_structure": "a calculated one from the Alexandria database"}, "ground_state": {"method": "r²SCAN+rVV10", "program": "our DFT code", "energy_above_hull_meV_per_atom": 33, "magnetic_order": "none"}, "notes_on_the_results": {"notes": ["Part of Sc 3d lies far down, among the s bands, which pull its lower mark down to −10.5 eV, and can pull its centre too, which comes out at −2.28 eV, so neither is given as a value.", "The highest energy at which Ba 5p holds most of the states is −10.33 eV, and the next band begins 7.70 eV above that."]}, "run_times": {"this_property": ["Our DFT code, r²SCAN+rVV10 single point with density of states, 2 runs (18 atoms, 75 k-points, 500-point k-mesh for the density of states): 31 to 37 s each on 16 vCPUs (Intel Xeon).", "Of these, the runs added for the analysis of the shells (methods run: r²SCAN+rVV10) used 8.3 vCPU-minutes.", "Of these, the runs added for the analysis of the band edges (methods run: r²SCAN+rVV10) used 9.9 vCPU-minutes.", "A calculation may also rest on runs that weren't added for it."]}}